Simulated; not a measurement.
{"step": "SiH* → H* + Si*", "face": "NiSi₂(111)", "about": "Part of a network of reactions for the thermal atomic layer deposition of NiSi2 on itself. The slab was cut from the crystal at rev-vdW-DF2's lattice (a = 5.437 Å), and is 10.9 Å thick, with its lowest 50% of atoms held and Si outermost. In rev-vdW-DF2 it had the lowest surface energy of 18 endings of 9 low-index faces that aren't polar, each in its smallest cell, at chemical potentials midway between those of the film's equilibria with its two neighbouring solids. In rev-vdW-DF2's tests of this slab with Cl, CO and an adatom, a finer k-mesh than the energies' moved an energy of adsorption by up to 0.02 eV (2.5%), a wider cell (where the site was the same) by 0.009 eV (1.1%), and more held layers by 0.01 eV (1.2%), where the percentages are of those energies' mean size.", "method": "Plane-wave PAW DFT in our DFT code. rev-vdW-DF2 made the structures and vibrations, from starts that learned potentials proposed, and r²SCAN+rVV10, optB88-vdW and RPBE are single points on those structures. optB88-vdW is close kin to rev-vdW-DF2, so their agreement shows little, and RPBE has no dispersion, so it binds large fragments too weakly. A star marks what is adsorbed. Each fragment is alone in its cell on a clean face, where a film that grows is crowded and rough. Energies are electronic, with no zero-point energy unless they say so. The slab is Ni36Si72, with its lowest 54 atoms held, in a cell of 1.15 nm² by 27.5 Å, with a dipole correction. Its k-mesh is 2×2 shifted for structures and 3×3 shifted for energies, which are extrapolated from a Gaussian smearing of 0.2 eV. Each energy had a search for lower electronic states. rev-vdW-DF2's also tested for a magnet, and the other methods have spin only where it found one. Wavenumbers are with the slab held still, so by the reduced mass the stretch of a bond to one of its atoms is too low, by up to about half where that atom is much the lighter. Reactants and products are each at their lowest found, and apart, from runs that aren't among those timed here. Atoms count as bonded within 1.22 times the sum of their covalent radii plus 0.1 Å, and hollows of different stacking aren't told apart.", "search": "The learned potential PET-MAD began 18 scans and 40 guesses with the bonds half made, and refined the lowest, which it also tried at 24 other places. Another learned potential climbed from 32 copies of the lowest tops. DFT tried 2 of the lowest paths, and a lower one may exist. Moves between sites and conformers are taken to be faster than the step. One calculator jumped between all these structures, which is the likely cause of any warning on its trajectory's energy.", "known_errors": ["Against 15 barriers of small molecules on Ru, Rh, Ir and NiAl, derived from measurements (three are those of functionals that match molecular beams, one of them RPBE), the mean absolute error was 0.41 eV (46% of the mean size) in rev-vdW-DF2, 0.50 (55%) in r²SCAN+rVV10, 0.35 (39%) in optB88-vdW and 0.16 (18%) in RPBE. On average rev-vdW-DF2 put the 7 from the gas 0.56 eV (77%) too low, the 5 splittings on the surface 0.29 eV (31%) too low and the 3 recombinations 0.28 eV (22%) too high. In rev-vdW-DF2, 29 differences between them of over 0.2 eV (0.87 on average) were 58% off, and 86% had the right sign. So rev-vdW-DF2 missed our pass mark (0.2 eV and 25%, with differences under 50% off and 85% right in sign). RPBE met it. Trends between faces are barely tested. No measured case had a halogen, a precursor or a large ligand, or was on Mo or a silicide.", "A random 162 steps were searched again on PET-MAD alone, about three times as hard and from another seed. In rev-vdW-DF2 its top was over 0.1 eV lower (about 14% of a typical barrier) in 24, and that much higher in 11. Only 10 of the lower ones were converged saddles that lead to the products, and those were at most 0.5 eV lower.", "As a test of the program alone, VASP made r²SCAN+rVV10 single points on the same structures for 1099 steps of smaller fragments without spin. Its barriers differed from our DFT code's by a mean 0.004 eV (0.6% of their mean size), and by at most 0.03."], "outcome": "On the lowest proposed path DFT found no saddle, and its products relaxed straight back to the reactants. The path may rise further, so the barrier is a lower bound for it. The top is no stationary point: DFT relaxed it with its reacting coordinates held where PET-MAD's path was highest, and with springs on any other bond within the adsorbate that was about to part.", "top_above_the_reactants_eV": {"rev-vdW-DF2": 0.14, "r²SCAN+rVV10": 0.19, "optB88-vdW": 0.14, "RPBE": 0.14, "range": "0.05 eV, 33% of their mean size (0.05 eV without RPBE)"}, "reaction_energy_eV": {"rev-vdW-DF2": -0.28, "r²SCAN+rVV10": -0.3, "optB88-vdW": -0.32, "RPBE": -0.33, "range": "0.05 eV, 16% of their mean size (0.04 eV without RPBE)", "signs": "agree"}, "rates": {"about": "By transition-state theory, at kT/h over the highest in free energy of the top and the two sides, with no tunnelling, diffusion or count of equivalent paths. Where two fragments meet, a constant is per site, and is to be multiplied by both coverages. The adsorbate's atoms vibrate harmonically on a rigid slab, with imaginary modes and those under 50 cm⁻¹ raised to that, which understates the entropy of what is loosely bound.", "°C": [200, 300, 400], "forward": {"rev-vdW-DF2_zero_point_change_to_the_top_eV": -0.05, "rev-vdW-DF2_prefactor_over_the_top_at_300_°C_per_s": "6.5e+12", "log10_rate_constant_per_s": {"rev-vdW-DF2": [11.8, 12.0, 12.2], "r²SCAN+rVV10": [11.3, 11.6, 11.8], "optB88-vdW": [11.8, 12.0, 12.2], "RPBE": [11.8, 12.0, 12.1], "range": [0.5, 0.4, 0.4], "range_without_RPBE": [0.5, 0.4, 0.4]}}, "backward": {"rev-vdW-DF2_zero_point_change_to_the_top_eV": -0.06, "rev-vdW-DF2_prefactor_over_the_top_at_300_°C_per_s": "9.9e+12", "log10_rate_constant_per_s": {"rev-vdW-DF2": [9.1, 9.8, 10.3], "r²SCAN+rVV10": [8.4, 9.2, 9.8], "optB88-vdW": [8.7, 9.5, 10.0], "RPBE": [8.5, 9.3, 9.9], "range": [0.7, 0.6, 0.5], "range_without_RPBE": [0.7, 0.6, 0.5]}}}, "in_rev-vdW-DF2": {"apart": {"SiH*": "Si to 1 Ni and 2 Si", "H*": "H to 1 Si", "Si*": "Si to 1 Ni and 3 Si"}, "along_the_path": {"before": {"eV_against_the_top_on_the_structures_mesh": -0.11, "parting_Si1–H2_Å": 1.65, "bonded": "Si to 1 Ni and 3 Si; H to 1 Si"}, "top": {"eV_against_the_top_on_the_structures_mesh": 0.0, "parting_Si1–H2_Å": 2.15, "bonded": "Si to 1 Ni and 2 Si; H to 1 Si"}}, "at_the_top": {"bonds_to_the_slab_Å": {"Si1–Ni(s)": [2.44], "Si1–Si(s)": [2.47, 2.47], "H2–Si(s)": [1.58]}, "bader_charge_e": -0.31, "bader_charges_e": {"Si1": 0.25, "H2": -0.56}, "work_function_eV": {"clean": 4.74, "with_it": 4.83}, "d_band_centre_of_the_bonded_atoms_when_clean_eV": -2.67, "largest_move_of_a_slab_atom_Å": 0.15, "wavenumbers_cm-1": "308i 167 211 267 542 1611", "structure_Å": "Si1 0.00 0.00 1.54; H2 1.86 -1.08 1.56; Ni(s) 0.31 -0.18 -0.87; Si(s) 0.27 2.01 0.13; Si(s) -1.60 -1.24 0.13; Si(s) 2.19 -1.27 0.03"}}, "run_times": ["a search for a fragment's poses with the learned potential PET-MAD (110 atoms): 229 s on 16 vCPUs (AMD EPYC).", "a search for a step's saddles with the learned potential PET-MAD (110 atoms): 1,147 s on 16 vCPUs (AMD EPYC).", "rev-vdW-DF2 search for a saddle and its ends in our DFT code, with the learned potential PET-MAD choosing the steps (110 atoms): 953 s on 16 vCPUs (AMD EPYC).", "rev-vdW-DF2 relaxation of a slab in our DFT code (108 atoms): 33 s on 16 vCPUs (AMD EPYC).", "rev-vdW-DF2 single point on a slab in our DFT code, with a search for lower electronic states, 3 runs (108 to 110 atoms): 26 to 328 s each on 16 vCPUs (AMD EPYC).", "r²SCAN+rVV10 single point on a slab in our DFT code, with a search for lower electronic states, 2 runs (108 to 110 atoms): 128 to 229 s each on 16 vCPUs (AMD EPYC).", "optB88-vdW single point on a slab in our DFT code, with a search for lower electronic states, 2 runs (108 to 110 atoms): 47 to 60 s each on 16 vCPUs (AMD EPYC).", "RPBE single point on a slab in our DFT code, with a search for lower electronic states, 2 runs (108 to 110 atoms): 38 to 45 s each on 16 vCPUs (AMD EPYC).", "searches for saddles and their ends with a learned potential, and not DFT (110 atoms): 11 s on one shared H100.", "rev-vdW-DF2 force constants of an adsorbate by finite differences in our DFT code (110 atoms): 283 s on 16 vCPUs (AMD EPYC)."]}